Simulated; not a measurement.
{"fragment": "Al(CH3CH(CH2)CH3)3", "formula": "AlC12H27", "covered_by": "CO*, 6 in the cell, or 3.8 a nm²", "abbreviations": {"CH3CH(CH2)CH3": "isobutyl, C4H9"}, "face": "CoAl(110)", "about": "Part of a network of reactions for the thermal atomic layer deposition of CoAl on itself. The slab was cut from the crystal at rev-vdW-DF2's lattice (a = 2.839 Å), and is 6.2 Å thick, with its lowest 50% of atoms held and Al and Co outermost. It's the face that NiAl and RhAl have lowest in rev-vdW-DF2, and its surface energy is 5% above that of CoAl's own lowest, (210), at the middle of the film's range of chemical potentials. In rev-vdW-DF2's tests of this slab with Cl, CO and an adatom, a finer k-mesh than the energies' moved an energy of adsorption by up to 0.02 eV (0.8%), a wider cell (where the site was the same) by 0.006 eV (0.3%), and more held layers by 0.04 eV (1.9%), where the percentages are of those energies' mean size. The clean slab has no moment in rev-vdW-DF2, but r²SCAN+rVV10 has a magnetic state that is 41 meV an atom lower, which isn't used.", "method": "Plane-wave PAW DFT in our DFT code. rev-vdW-DF2 made the structures and vibrations, from starts that learned potentials proposed, and r²SCAN+rVV10, optB88-vdW and RPBE are single points on those structures. optB88-vdW is close kin to rev-vdW-DF2, so their agreement shows little. RPBE has no dispersion, so it binds large fragments too weakly, to the slab and to each other. A star marks what is adsorbed. Energies are electronic, with no zero-point energy unless they say so. PET-MAD ran with D3 dispersion. The slab is Al56Co56, with its lowest 56 atoms held, in a cell of 1.60 nm² by 27.5 Å, with a dipole correction. Its k-mesh is 2×2 shifted for structures and 2×2 shifted for energies, which are extrapolated from a Gaussian smearing of 0.2 eV. Each energy had a search for lower electronic states. rev-vdW-DF2's also tested for a magnet, and the other methods have spin only where it found one. In a bond or a structure the slab's atoms are marked (s) and the layer's (l), and z is from the slab's highest atom under the layer alone. Atoms count as bonded within 1.22 times the sum of their covalent radii plus 0.1 Å, and hollows of different stacking aren't told apart. Wavenumbers are with the slab held still, so by the reduced mass the stretch of a bond to one of its atoms is too low, by up to about half where that atom is much the lighter. The layer is held still too, so the stretch of a heavy atom's bond to one of its light atoms can be several times too low. The layer's copies are spectators, and whatever the equation names is added to them. Every structure has that same count, which stay whole on the slab but are arranged anew, and its energy is taken against the layer alone, as its own search arranged it, which needn't be the lowest way. What is added can squeeze the spectators into the rest of a small cell, which can cost more than on a wide face at this coverage. Only a metal atom that is added, bare or in a complex, may bond to spectators, and not if one of its ligands is their like. Any other bond to one counts as another species, and so as another step. Whether such a layer would form, or last at a process's temperature, isn't tested here.", "the_layer_alone_in_rev-vdW-DF2": {"copies_by_their_bonds": {"C to 1 Co": 6}}, "known_errors": ["Against 9 binding energies of H, O and small molecules on Ru, Rh and Ir, derived from measurements, the mean absolute error was 0.33 eV (29% of the mean size) in rev-vdW-DF2, 0.49 (43%) in r²SCAN+rVV10, 0.33 (29%) in optB88-vdW and 0.29 (25%) in RPBE. In rev-vdW-DF2, all of them were too strong. RPBE's error is mostly that of NH₃ and two alkanes, which it binds too weakly or not at all. In rev-vdW-DF2, 7 differences between them of over 0.2 eV (0.61 on average) were 25% off, and 100% had the right sign. So rev-vdW-DF2 missed our pass mark (0.2 eV and 25%, with differences under 50% off and 85% right in sign). Trends between faces are barely tested. No measured case had a halogen, a precursor or a large ligand, or was on Mo or a compound.", "In all 26 whole reactions that were checked against tabulated enthalpies (of metal halides, carbonyls and RuO₄), all four methods put the way from the gaseous precursor to the film too far uphill, by a mean 1.6 to 1.9 eV a molecule (47% to 57% of the mean size). Their spread doesn't show this error, and how it's shared among the steps is unknown.", "That check is of clean faces. Among spectators only two values were checked, water's binding among O on Ru and CO's barrier to burning among O on Rh (with 0.44 of a layer, against the measured 0.5), and the mean absolute error was 0.18 eV (20% of the mean size) in rev-vdW-DF2, 0.33 (37%) in r²SCAN+rVV10, 0.18 (21%) in optB88-vdW and 0.27 (30%) in RPBE. These are too few for a pass.", "A lower arrangement may exist. A fragment that is no step's reactant has seldom had such a start.", "Of 161 random states and tops on covered faces, a search twice as long from another seed found one lower by over 0.1 eV for 29 (18%), by 1.12 eV at most, and only a higher one for 25. It found one for 1 of the 2 that had none.", "In 14 random cases with no spin in the narrower cells, VASP's r²SCAN+rVV10 gave the saddles' heights over their two ends within 0.008 eV of this program's on average (1.0% of their mean size), and 0.04 eV at worst."], "search": "The learned potential PET-MAD relaxed 56 starts, and then 48 changes to the lowest. The starts brought the free molecule down onto the layer or into a hole in it, or took its poses from the clean face, so a lower form may lie behind a barrier. Some were set aside, as it broke up (11 starts). Another learned potential relaxed the lowest again. DFT relaxed 5 of the proposed structures.", "reaction": "Al(CH3CH(CH2)CH3)3(g) → Al(CH3CH(CH2)CH3)3*", "its_energy_eV": {"covered": {"rev-vdW-DF2": -1.49, "r²SCAN+rVV10": -1.82, "optB88-vdW": -1.59, "RPBE": 1.52, "range": "3.34 eV, 208% of their mean size (0.33 eV without RPBE)", "signs": "differ, but only by RPBE's"}, "clean": {"rev-vdW-DF2": -1.84, "r²SCAN+rVV10": -2.13, "optB88-vdW": -1.87, "RPBE": 0.48}}, "rise_from_the_clean_face_eV": {"rev-vdW-DF2": 0.35, "r²SCAN+rVV10": 0.31, "optB88-vdW": 0.27, "RPBE": 1.04, "range": "0.77 eV, 156% of their mean size (0.08 eV without RPBE)", "signs": "agree"}, "entrance": "PET-MAD pressed the molecule through the layer onto the slab and lifted it off in several ways, and DFT relaxed only the highest point of the lowest one or two, with the height of its centre held and springs that keep its bonds from stretching far, which can raise it. A point whose layer then moved by over 0.8 Å is passed over, so the easiest way in may be lower. It lay 3.3 Å from the slab, and at -0.26 eV against the free molecule in rev-vdW-DF2. So no clear barrier over the gas was seen, but the potential may hide one further in. The layer moved by up to 0.3 Å in that relaxation, so a point further in may lie higher.", "in_rev-vdW-DF2": {"bonded": "Al to 1 Al and 2 Co; C to 1 Co; H to 1 Co (×2)", "bonded_on_the_clean_face": "Al to 1 Al and 2 Co; C to 1 Co; H to 1 Co", "bonds_to_the_slab_Å": {"Al1–Co(s)": [2.59, 2.85], "Al1–Al(s)": [2.8], "C15–Co(s)": [2.35], "H16–Co(s)": [1.73], "H32–Co(s)": [1.83]}, "own_bonds_Å": {"Al1–C2": 2.02, "C2–C5": 1.53, "C5–C7": 1.53, "C5–C11": 1.52, "Al1–C15": 2.05, "C15–H16": 1.17, "C15–C18": 1.55, "C18–C20": 1.53, "C18–C24": 1.53, "Al1–C28": 2.08, "C28–C31": 1.52, "C31–H32": 1.17, "C31–C33": 1.52, "C31–C37": 1.53}, "bader_charge_e": 0.08, "bader_charges_e": {"Al1": 2.09, "C2": -0.62, "C5": 0.09, "C7": 0.02, "C11": 0.02, "C15": -0.67, "C18": 0.09, "C20": 0.01, "C24": 0.03, "C28": -0.63, "C31": 0.07, "C33": 0.02, "C37": 0.03}, "work_function_eV": {"the_layer_alone": 5.61, "with_it": 4.96}, "wavenumbers_cm-1": "51 67 76 83 90 96 102 106 111 118 121 135 149 164 176 196 222 229 234 253 253 261 277 292 306 339 356 380 381 394 418 430 440 530 541 554 576 613 633 806 815 822 850 886 894 913 926 929 930 932 950 953 995 1008 1026 1042 1049 1076 1108 1123 1132 1134 1139 1149 1193 1198 1202 1238 1263 1268 1300 1302 1318 1340 1341 1357 1358 1361 1362 1381 1388 1389 1414 1415 1418 1425 1433 1436 1441 1443 1444 1445 1451 2114 2196 2636 2808 2857 2865 2899 2904 2914 2924 2930 2936 2938 2946 2961 2963 2982 2985 2989 3000 3000 3001 3006 3019 3022 3022 3037", "to_the_nearest_spectators_Å": ["H29–C(l) 2.46", "H10–O(l) 2.56", "H35–C(l) 2.64"], "structure_Å": "Al1 0.00 0.00 2.22; C2 -1.48 0.12 3.59; H3 -1.68 -0.93 3.83; H4 -0.87 0.50 4.45; C5 -2.79 0.90 3.58; H6 -3.39 0.56 2.70; C7 -3.61 0.60 4.84; H8 -3.83 -0.48 4.93; H9 -3.04 0.90 5.73; H10 -4.57 1.14 4.84; C11 -2.57 2.40 3.44; H12 -1.94 2.79 4.25; H13 -2.07 2.64 2.48; H14 -3.53 2.95 3.45; C15 1.23 1.63 2.35; H16 1.64 2.24 1.43; H17 0.55 2.41 2.75; C18 2.50 1.55 3.22; H19 3.08 0.65 2.94; C20 3.41 2.76 3.02; H21 2.91 3.70 3.31; H22 4.36 2.68 3.58; H23 3.70 2.86 1.94; C24 2.13 1.44 4.70; H25 1.54 2.32 5.02; H26 1.52 0.54 4.90; H27 3.03 1.39 5.33; C28 1.12 -1.59 2.97; H29 2.19 -1.35 2.94; H30 0.80 -1.36 4.01; C31 0.91 -3.08 2.79; H32 1.03 -3.34 1.66; C33 -0.49 -3.54 3.17; H34 -0.65 -4.61 2.94; H35 -1.27 -2.96 2.65; H36 -0.65 -3.39 4.25; C37 1.97 -3.94 3.49; H38 2.98 -3.69 3.15; H39 1.93 -3.76 4.58; H40 1.79 -5.01 3.32; Al(s) 1.26 -1.18 0.01; Co(s) 1.25 1.31 0.02; Co(s) -1.04 -0.32 -0.13; Co(s) 1.24 -3.63 -0.14; C(l) 4.21 -1.71 1.58; O(l) -6.13 1.43 2.83; C(l) -3.55 -2.04 1.69"}, "doubts": ["Some of these results are doubtful; see the notes after them."], "notes_on_the_results": {"doubts": ["In rev-vdW-DF2 3 of 5 starts of Al(CH3CH(CH2)CH3)3* didn't stay as they were. The lowest of those became Al(CH3CH(CH2)CH3)2* + CH3CH(CH2)CH3*, 0.41 eV below the given state, which may be short-lived.", "On PET-MAD 11 of 56 starts of Al(CH3CH(CH2)CH3)3* broke up, so it may split where it reaches the slab, as most of those starts put it in a ready hole in the layer. Its state is only the lowest that stayed whole.", "In rev-vdW-DF2 2 of 4 starts of Al(CH3CH(CH2)CH3)3* on the clean face didn't stay as they were. The lowest of those became Al(CH3CH(CH2)CH3)2* + CH3CH(CH2)CH3*, 0.54 eV below the given state, which may be short-lived."]}, "run_times": ["a search for a fragment's layers with the learned potential PET-MAD (164 atoms): 4,363 s on 16 vCPUs (Intel Xeon).", "anneals by molecular dynamics, and relaxations with a learned potential, and not DFT (124 atoms): 125 s on one shared H100.", "relaxations with a learned potential, and not DFT, 2 runs (124 to 164 atoms): 2 to 4 s each on one shared H100.", "rev-vdW-DF2 relaxation of a slab in our DFT code, 9 runs (124 to 164 atoms): 157 to 764 s each on 16 vCPUs (AMD EPYC, Intel Xeon).", "rev-vdW-DF2 single point on a slab in our DFT code, with a search for lower electronic states, 7 runs (124 to 164 atoms): 39 to 1,587 s each on 16 vCPUs (AMD EPYC, Intel Xeon).", "a search for a fragment's poses with the learned potential PET-MAD (152 atoms): 3,046 s on 16 vCPUs (AMD EPYC).", "a search for a fragment's poses among spectators with the learned potential PET-MAD, 2 runs (164 atoms): 1,914 to 2,473 s each on 16 vCPUs (AMD EPYC).", "r²SCAN+rVV10 single point on a slab in our DFT code, with a search for lower electronic states, 4 runs (124 to 164 atoms): 217 to 373 s each on 16 vCPUs (AMD EPYC).", "optB88-vdW single point on a slab in our DFT code, with a search for lower electronic states, 4 runs (124 to 164 atoms): 69 to 116 s each on 16 vCPUs (AMD EPYC, Intel Xeon).", "RPBE single point on a slab in our DFT code, with a search for lower electronic states, 4 runs (124 to 164 atoms): 39 to 84 s each on 16 vCPUs (AMD EPYC, Intel Xeon).", "rev-vdW-DF2 force constants of an adsorbate by finite differences in our DFT code, 7 runs (164 atoms): 960 to 2,025 s each on 16 vCPUs (AMD EPYC, Intel Xeon).", "rev-vdW-DF2 relaxation with a molecule's height held in our DFT code, with the learned potential PET-MAD choosing the steps, 2 runs (164 atoms): 385 to 533 s each on 16 vCPUs (AMD EPYC)."]}